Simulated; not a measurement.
{"formula": "Ca2Fe(BO3)2", "space_group": "P-1", "property": "relaxed structure and formation energy", "method": {"name": "r²SCAN+U (U = 2.5 eV on Fe)", "program": "dft", "known_error": "On oxides and halides with a U in our tests, it missed measured formation enthalpies by 0.03 eV per atom and volumes by 1% on average. Its competing phases and elements may have used any of our builds. Put on one zero, their energies agreed within 0.13 meV per atom in nine of ten, but about one magnetic run in fifty ended in another state."}, "notes": ["A learned potential took the relaxation's first steps, and DFT finished it. No distortion of lower symmetry was looked for, except any that an order of spins or orbitals brings, so the crystal may be unstable against one.", "The hull is built from a list of measured and predicted phases of these elements, in the same method. Most of those were relaxed by a learned potential and then loosely by DFT, which in a few left the potential's cell as it was.", "The energies of the metals with a U, and of O₂, F₂ and Cl₂, each have a shift that is fitted to measured formation enthalpies.", "A label such as O1 counts that element's sites, in the structure's order.", "The formation energy is relative to fcc Ca, Fe's fitted energy, α-rhombohedral B and O₂'s fitted energy.", "Our list of phases has no other structure of this formula, so none was compared.", "Its gap is called direct or indirect in the zone of the magnetic cell, which is twice as large as the crystal's primitive cell and folds its bands.", "In our tests on oxides, the gap in r²SCAN with a U missed measured ones by 0.5 eV on average, and was about as often too wide as too narrow.", "r²SCAN+U can choose the wrong magnetic order, or give one to a crystal that really has none."], "caution": "Some of these results are doubtful; see the notes after them.", "values": {"formation_energy_eV_per_atom": -2.814, "energy_above_hull_meV_per_atom": 27, "band_gap_eV": 3.24, "gap_is_direct": false, "least_direct_gap_eV": 3.32, "density_g_per_cm3": 3.61, "volume_Å3_per_atom": 10.61, "magnetic_order": "antiferromagnetic", "kind_of_order_is_decided_in_this_method": true, "net_moment_μB_per_formula_unit": 0.0, "dimensions_of_bonding": 3, "is_polar": false, "nearest_neighbours_Å": {"B–O": 1.36, "Fe–O": 2.05, "Ca–O": 2.38}, "neighbours": {"Ca": "9 O at 2.38 to 2.82 Å", "Fe": "6 O (2 at 2.05, 2 at 2.17 and 2 at 2.18 Å) [FeO₆ octahedron, angles 80 to 100°]", "B": "3 O (1 at 1.36, 1 at 1.38 and 1 at 1.39 Å)", "O1": "1 B at 1.38 Å, 1 Fe at 2.17 Å and 3 Ca (1 at 2.40, 1 at 2.53 and 1 at 2.54 Å)", "O2": "1 B at 1.36 Å, 1 Fe at 2.18 Å (B–O–Fe 174°) and 3 Ca (1 at 2.45, 1 at 2.60 and 1 at 2.82 Å)", "O3": "1 B at 1.39 Å, 1 Fe at 2.05 Å (B–O–Fe 126°) and 3 Ca (1 at 2.38, 1 at 2.59 and 1 at 2.70 Å)"}, "shortest_distances_of_other_pairs_Å": {"Ca–B": 2.85, "Ca–Fe": 3.13, "Ca–Ca": 3.22}, "lowest_mixture_of_other_formulas": [{"formula": "Ca2B2O5", "space_group": "P2_12_12_1", "share_of_atoms": 0.468, "formation_energy_eV_per_atom": -3.148, "structure_is_from": "the Materials Project"}, {"formula": "Ca3(BO3)2", "space_group": "R-3c", "share_of_atoms": 0.286, "formation_energy_eV_per_atom": -3.227, "structure_is_from": "the Materials Project"}, {"formula": "Fe3O2(BO3)", "space_group": "Pbam", "share_of_atoms": 0.234, "formation_energy_eV_per_atom": -1.913, "structure_is_from": "the Materials Project"}, {"formula": "Fe", "share_of_atoms": 0.013}], "energy_above_that_mixture_meV_per_atom": 27}, "structure": {"cell": {"a": 5.062, "b": 5.061, "c": 6, "alpha": 64.49, "beta": 87.95, "gamma": 59.84}, "sites": [["Ca", "2i", 0.1943, 0.5261, 0.6873], ["Fe", "1a", 0, 0, 0], ["B", "2i", 0.4538, 0.2063, 0.2438], ["O", "2i", 0.2225, 0.0125, 0.6837], ["O", "2i", 0.2691, 0.1485, 0.1378], ["O", "2i", 0.3243, 0.5022, 0.2731]], "relaxed_in": "r²SCAN+U (U = 2.5 eV on Fe)", "before_relaxation": {"source": "a calculated one from the Alexandria database", "space_group": "P-1", "cell": {"a": 5.027, "b": 5.099, "c": 6.035, "alpha": 65.92, "beta": 88.66, "gamma": 60.91}, "sites": [["Ca", "2i", 0.1896, 0.5346, 0.6837], ["Fe", "1a", 0, 0, 0], ["B", "2i", 0.4497, 0.2043, 0.2439], ["O", "2i", 0.227, 0.0135, 0.6876], ["O", "2i", 0.2567, 0.1529, 0.132], ["O", "2i", 0.3261, 0.4909, 0.2813]]}}, "notes_on_the_results": {"notes": ["Through its 9 O, Ca shares faces with 1 Ca and 1 Fe, edges with 4 Ca, 3 Fe and 3 B, and corners with 6 Ca and 3 B. Through its 6 O, Fe shares faces with 2 Ca, edges with 6 Ca, and corners with 6 B. Through its 3 O, B shares edges with 3 Ca, and corners with 3 Ca and 3 Fe.", "The lowest calculated mixture of competing phases rests on the fitted energy of Fe, with which that metal's compounds are usually off by 0.1 eV for each of its atoms, and seldom by over 0.3. Alloys and other metal-rich compounds of Fe are left out in r²SCAN+U, and one of them might lower the mixture.", "Occupations of the d shells' natural orbitals, out of 1 for each spin, with U = 2.5 eV on Fe: Fe, majority 1.00 × 3, 0.99 × 2 and minority 0.98, 0.13, 0.08, 0.04, 0.03.", "The electrons with a U may settle in several states, and this is the lowest that a search found in this cell."]}, "run_times": {"relaxation_and_ground_state": ["The learned potential PET-OMat, first guess at the structure, which DFT may not use (11 atoms): 11 s on 4 vCPUs (AMD EPYC).", "r²SCAN+U single point, 10 runs: from 9 s (11 atoms, 100 k-points, light settings) to 38 s (11 atoms, 80 k-points, spin-polarised) on 4 vCPUs (AMD EPYC), summing to 3.1 min.", "r²SCAN+U single point, 10 runs (spin-polarised): from 7 s (22 atoms, 40 k-points, light settings) to 27 s (22 atoms, 192 k-points) on 16 vCPUs (AMD EPYC), summing to 2.1 min.", "r²SCAN+U search for the lowest filling of the orbitals, 2 runs (spin-polarised, light settings): 1.9 min (11 atoms, 3×3×3 k-mesh) and 2.6 min (22 atoms, 18 k-points) on 4 vCPUs (AMD EPYC).", "r²SCAN+U relaxation (11 atoms, 80 k-points, spin-polarised, 11 steps): 24 s on 16 vCPUs (AMD EPYC).", "r²SCAN+U single point with band energies, 2 runs (22 atoms, 192 k-points, spin-polarised): 34 s (bands at 29 k-points) and 40 s (bands at 144 k-points) on 16 vCPUs (AMD EPYC).", "Together these used 91 vCPU-minutes."]}}